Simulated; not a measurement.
{"formula": "PbTiO3", "space_group": "C2/c", "property": "point defect", "of": {"defect": "interstitial Ti"}, "method": {"name": "DD-RSH-CAM supercell at one k-point, with the atoms held where r²SCAN left them after a search in PBEsol, and corrected for its size", "program": "VASP 6.6.1, with our DFT code for the band gap and the permittivities, and pydefect 0.10.1 for the correction"}, "notes": ["Charges from +4 to 0 were calculated, in a supercell of 60 atoms whose images lie 9.5 Å apart. There, at one mean-value k-point, away from Γ, VASP relaxed 16 defect structures with PBEsol, and then, with r²SCAN, the best at each charge that the defect held. A relaxation stops, often at its first step in the second functional, once it is predicted to gain under 4 meV more in the first or 8 meV in the second, and that gain is counted. One that runs out of steps may have up to 50 meV left. The size correction (after Kumagai and Oba) uses a static permittivity of 22 to 56 by axis.", "VASP then ran DD-RSH-CAM on six of the defect's structures and on the perfect cell, with the atoms held. Those are the states that were stable in r²SCAN or might become so, with any other spin that lay lowest in PBEsol but that neither of the two could hold, and the hybrid hasn't tested any other charge. The valence-band top is the perfect cell's highest level, moved by r²SCAN's step from its k-point to the true top, and the gap of 4.7 eV is DD-RSH-CAM's by our DFT code. These values leave out spin–orbit coupling, which narrows the ground state's gap by 0.09 eV. DD-RSH-CAM's share of exact exchange falls from 100% at short range to 20% at long range, which is the inverse of the crystal's electronic permittivity, and is half way between at 0.4 Å. Where a band edge is made of d levels whose shell isn't full, DD-RSH-CAM's gap can be far too wide: by 1 to 3 eV in the monoxides from MnO to NiO (Liu et al., 2020, J. Phys.: Condens. Matter 32, 015502). In our tests it is 0.7 eV too wide in TiO₂, whose shell is empty, and in LiCoO₂, whose cobalt has no moment, it is 6.5 eV where HSE06 gives 4.2.", "Each charge's spin was chosen at a k-point that splits degenerate levels, and in PBEsol unless another came close there, so a higher one may be the true one. Only its likeliest places were calculated, so a lower one may have been missed. Only the nearest neighbours are listed, so longer bonds may be left out.", "The remaining notes are on the crystal's structure and ground state.", "In a wide-gap oxide of Ti, V, Nb, Ta, Mo or W, the gap in r²SCAN is typically 0 to 15% below the measured edge of absorption, by our tests."], "caution": "Some of these results are doubtful; see the notes after them.", "structure": {"cell": {"a": 10.282, "b": 11.968, "c": 5.163, "beta": 88.39}, "sites": [["Pb", "8f", 0.1973, 0.1523, 0.2499], ["Ti", "4e", 0, 0.4304, 0.25], ["Ti", "4e", 0, 0.6977, 0.25], ["O", "8f", 0.0962, 0.4388, 0.9158], ["O", "8f", 0.102, 0.323, 0.4198], ["O", "8f", 0.1381, 0.2159, 0.8516]], "relaxed_in": "r²SCAN", "starting_structure": "a calculated one from the Alexandria database"}, "values": {"host_band_gap_eV": 4.75, "stable_charges": [4, 3, 2, 0], "further_charges_may_be_stable": true, "transition_levels": [{"charges": "+4/+3", "above_valence_band_eV": 2.21, "below_conduction_band_eV": 2.54}, {"charges": "+3/+2", "above_valence_band_eV": 3.51, "below_conduction_band_eV": 1.23}, {"charges": "+2/0", "above_valence_band_eV": 3.83, "below_conduction_band_eV": 0.92}]}, "ground_state": {"method": "r²SCAN", "program": "our DFT code", "energy_above_hull_meV_per_atom": 44, "magnetic_order": "none"}, "notes_on_the_results": {"notes": ["As the Fermi level rises through the gap, the defect's charge goes from +4 to +3, then +2, then 0. (+4/+3) lies 2.21 eV above the valence-band top and 2.54 eV below the conduction-band bottom. (+3/+2) lies 3.51 eV above the valence-band top and 1.23 eV below the conduction-band bottom. (+2/0) lies 3.83 eV above the valence-band top and 0.92 eV below the conduction-band bottom. It takes more than one electron at once (negative U), and there the charge +1 lies 0.11 eV higher. No negative state was found to be stable in the gap.", "Counting from the valence-band top, the study from r²SCAN's energies, in HSE06's gap of 3.9 eV, has (+4/+3) at 2.49 eV; (+3/+2) at 2.98 eV; (+2/+1) at 3.23 eV; (+1/0) not settled. That puts (+4/+3) 1.36 eV, (+3/+2) 0.87 eV and (+2/+1) 0.63 eV below HSE06's conduction-band bottom.", "At a charge of +4, it has 4 O at 1.81 to 2.02 Å. At a charge of +3, with one unpaired electron and 93% of the atoms' spin on one Ti, it has 4 O at 1.90 to 2.17 Å. At a charge of +2, with two unpaired electrons and 93% of the atoms' spin on two Ti, it has 4 O at 1.96 to 2.14 Å. At a charge of 0, with two unpaired electrons and 94% of the atoms' spin on three Ti, it has 4 O at 1.97 to 2.25 Å.", "At a charge of 0, DD-RSH-CAM leaves a force of 2.2 eV/Å, net of any in the perfect cell, on an atom, so that state might gain up to some tenths of an eV by relaxing.", "Where Ti has a partly filled d or f shell, its levels are less sure, since its structures and spins come from semilocal functionals, and a hybrid too can misplace such a shell. No run was made at a negative charge, since the search stops where PBEsol shows no level of the defect's own for more electrons, so such a state isn't ruled out.", "In r²SCAN another spin lay about as low at a charge of +1. The hybrid may not have been run with that spin, so such a charge may be more stable than it seems here.", "The remaining notes are on the crystal's structure and ground state.", "The crystal's relaxation moved far from the starting structure.", "The crystal lies 44 meV per atom above another structure of this formula, a measured one (COD 2107521) in space group P4mm."], "on_the_method": {"known_error": "This sort of defect wasn't checked systematically, but donors' levels deeper than 0.1 eV were 0.4 eV from measured ones on average, and anion vacancies' 0.2 eV."}}, "run_times": {"this_property": ["Our DFT code, r²SCAN DFPT permittivity and Born charges with their ground state (20 atoms, 30 k-points, further k-points of its own for the field's response): 13 s on 16 vCPUs (AMD EPYC).", "Our DFT code, RPA@r²SCAN dielectric matrix at one q-point with its ground state (20 atoms, 2 k-points, 1,324 empty bands, 150 eV screening cutoff): 49 s on 16 vCPUs (Intel Xeon).", "Our DFT code, DD-RSH-CAM single point (20 atoms, 16 k-points): 73 s on 16 vCPUs (Intel Xeon).", "Our DFT code, DD-RSH-CAM's screened stand-in single point with band energies (20 atoms, 16 k-points, bands at 3 k-points): 3.1 min on 16 vCPUs (Intel Xeon).", "Our DFT code, r²SCAN single point (20 atoms, 30 k-points): 6 s on 4 vCPUs (AMD EPYC).", "Our DFT code, HSE06 single point with band energies (20 atoms, 16 k-points, bands at 3 k-points): 80 s on 16 vCPUs (Intel Xeon).", "Our DFT code, r²SCAN single point with band energies (20 atoms, 54 k-points, bands at 4 k-points): 16 s on 4 vCPUs (Intel Xeon).", "Our DFT code, r²SCAN DFPT Γ-point phonons, permittivity and Born charges with their ground state (20 atoms, 30 k-points, further k-points of its own for the field's response): 29 s on 16 vCPUs (AMD EPYC).", "pydefect, finite-size charge corrections, 22 runs: 2 to 4 s each on 4 vCPUs, summing to 49 s.", "Its runs, timed or not, include those on the perfect crystal, and the semilocal search for the defect's structures."]}}